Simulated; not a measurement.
{"formula": "TlFe2PdBr8", "space_group": "Cm", "property": "Bader charges", "method": {"name": "r²SCAN+U+rVV10 (U = 2.5 eV on Fe), with Bader's analysis of the density", "program": "our DFT code", "known_error": "In our tests on over 100 crystals, our DFT code's and VASP's mean charges of an element differed by 0.01 e in the median, and by about 0.3 e at most, in perchlorates, where our DFT code's match a calculation with all the electrons."}, "notes": ["Sites are numbered by element in the order of the structure's list, and are given only where an element's atoms differ by 0.05 e or more.", "A Bader charge is not an oxidation state: in a salt it's usually smaller, and in an alloy it also counts how the atoms share the space.", "Our own script averages the atoms' charges, and gives any maximum of the density on a bond between two like atoms of a non-metal or metalloid to those atoms.", "The values leave out spin–orbit coupling.", "The remaining notes are on the crystal's structure and ground state.", "r²SCAN+U+rVV10 can choose the wrong magnetic order, or give one to a crystal that really has none.", "With a U, an order of the d orbitals can distort a crystal far more than it really does."], "caution": "The crystal's structure or ground state is in some doubt; see the notes after the results.", "values": {"mean_charges_e": {"Tl": 0.73, "Fe": 1.29, "Pd": 0.66, "Br": -0.5}, "charges_of_unlike_sites_e": {"Fe1": 1.2, "Fe2": 1.38, "Br1": -0.49, "Br2": -0.62, "Br3": -0.52, "Br4": -0.42, "Br5": -0.51, "Br6": -0.45}, "mean_basin_volumes_Å3": {"Tl": 34.1, "Fe": 13.6, "Pd": 16.4, "Br": 34.9}}, "structure": {"cell": {"a": 10.63, "b": 7.424, "c": 9.281, "beta": 98.05}, "sites": [["Tl", "2a", 0, 0, 0], ["Fe", "2a", 0.3513, 0, 0.7277], ["Fe", "2a", 0.5893, 0, 0.3005], ["Pd", "2a", 0.9798, 0, 0.5137], ["Br", "2a", 0.2198, 0, 0.4924], ["Br", "2a", 0.2971, 0, 0.9695], ["Br", "2a", 0.6694, 0, 0.0797], ["Br", "2a", 0.7343, 0, 0.5174], ["Br", "4b", 0.0088, 0.2472, 0.7177], ["Br", "4b", 0.4506, 0.2519, 0.3052]], "relaxed_in": "r²SCAN+U+rVV10 (U = 2.5 eV on Fe)", "starting_structure": "a calculated one from the Alexandria database"}, "ground_state": {"method": "r²SCAN+U+rVV10", "program": "our DFT code", "energy_above_hull_meV_per_atom": 98, "magnetic_order": "ferrimagnetic"}, "notes_on_the_results": {"notes": ["The remaining notes are on the crystal's structure and ground state.", "The crystal's relaxation began in space group C2/m with 12 atoms in the primitive cell, and didn't keep that symmetry.", "The crystal has moments on Pd, which has no U, and in our tests on such compounds the gap in r²SCAN+U+rVV10 was typically a third of HSE06's."]}, "run_times": {"this_property": ["Our DFT code, r²SCAN+U+rVV10 single point with Bader charges (12 atoms, 120 k-points, spin-polarised): 1.9 min on 16 vCPUs (Intel Xeon)."]}}